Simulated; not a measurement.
{"formula": "NiRu2Ga3", "space_group": "P4/mmm", "property": "electric field gradients and quadrupole couplings", "method": {"name": "r²SCAN", "program": "our DFT code", "known_error": "In our tests on 74 crystals, 83 quadrupole couplings of various elements lay typically 10% from the measured ones, and within 25% four times in five, though small ones can be far off."}, "notes": ["The gradients are for atoms at rest. Vzz is the tensor's principal value of largest size. A coupling is the size of eQVzz/h, for the isotope's tabulated quadrupole moment Q (Stone, IAEA, INDC(NDS)-0833, 2021). A site's number counts its element's sites in the structure's order.", "The gradient at Ni is less sure than the known error says. In our repeats of gradients over 0.3 × 10²¹ V/m² that passed our other checks, our DFT code's and VASP's sizes differed by over a quarter at 17 of 48 sites of Ni and 12 of 44 of Ir, against 4% of all others."], "caution": "Some of these results are doubtful; see the notes after them.", "structure": {"cell": {"a": 3.002, "c": 8.669}, "sites": [["Ni", "1a", 0, 0, 0], ["Ru", "2g", 0, 0, 0.3245], ["Ga", "1d", 0.5, 0.5, 0.5], ["Ga", "2h", 0.5, 0.5, 0.1618]], "relaxed_in": "r²SCAN", "starting_structure": "a calculated one from the Alexandria database"}, "values": {"sites": {"Ni": {"Vzz_1e21_V_per_m2": -4.24, "asymmetry": 0.0, "isotope": "61Ni", "quadrupole_coupling_size_MHz": 16.6, "highest_NQR_line_MHz": 8.3}, "Ru": {"Vzz_1e21_V_per_m2": 0.67, "asymmetry": 0.0, "isotope": "101Ru", "quadrupole_coupling_size_MHz": 7.49, "highest_NQR_line_MHz": 2.25}, "Ga1": {"Vzz_1e21_V_per_m2": 0.1, "asymmetry": 0.0, "Vzz_axis": "along c", "isotope": "69Ga", "quadrupole_coupling_size_MHz": 0.401, "highest_NQR_line_MHz": 0.201}, "Ga2": {"Vzz_1e21_V_per_m2": 1.25, "asymmetry": 0.0, "Vzz_axis": "along c (towards a neighbouring Ga)", "isotope": "69Ga", "quadrupole_coupling_size_MHz": 5.15, "highest_NQR_line_MHz": 2.58}}}, "ground_state": {"method": "r²SCAN", "program": "our DFT code", "energy_above_hull_meV_per_atom": 44, "magnetic_order": "none"}, "notes_on_the_results": {"notes": ["At Ga1, a coarser mesh of k-points changes the gradient by 34%.", "By Löwdin's projections, Ga1's p orbital along the axis of Vzz holds 0.71 electrons, and the two across it 0.72 each on average; Ga2's p orbital along the axis of Vzz holds 0.75 electrons, and the two across it 0.76 each on average. These counts move charge from anions to cations, so they compare only between sites with like neighbours, and to about 0.03 electron. In our tests an imbalance of under 0.2 electron followed the gradient poorly.", "At Ni and Ru, a coarser mesh of k-points may change the gradient by up to a quarter, or by 0.04 × 10²¹ V/m² where it is small.", "The remaining notes are on the crystal's structure and ground state.", "The crystal lies 44 meV per atom above another structure of this formula, one built by analogy with a form of LiRu₂Ga₃, in space group Cmmm."]}, "run_times": {"this_property": ["Our DFT code, r²SCAN single point with electric field gradients (6 atoms, 5,054 k-points): 15 s on 16 vCPUs (AMD EPYC).", "Our DFT code, r²SCAN single point with electric field gradients (6 atoms, 2,250 k-points): 23 s on 4 vCPUs (AMD EPYC).", "Our DFT code, r²SCAN single point (6 atoms, 1,152 k-points): 16 s on 4 vCPUs (AMD EPYC).", "Together these used 6.6 vCPU-minutes."]}}